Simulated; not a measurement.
{"formula": "GdRh2Si2", "space_group": "I4/mmm", "property": "the elastic constants, and the bulk, shear and Young's moduli, in HSE06+D3", "method": {"name": "small strains in HSE06, starting from the crystal as relaxed in HSE06+D3", "program": "dft", "run_in": "HSE06+D3", "in_general": "The crystal is relaxed in HSE06, with D3 dispersion if its ground state is in HSE06+D3 or has layers, chains or molecules, and strained slightly along each independent direction, in its magnetic order. Each cell's atoms are relaxed on a coarse k-mesh, and r²SCAN's change of stress on a fine one corrects for that, except in magnetic, correlated or nearly gapless insulators. The moduli are Hill's means at 0 K. The DFT code relaxes the crystal and each strained cell's atoms, and gives the stresses. Our own scripts combine them and fit the constants.", "caveats": ["Those differ slightly, which adds to the error of any difference between the runs, and can by itself fail a check."]}, "values": {"bulk_modulus_in_HSE06+D3_in_GPa": 186, "shear_modulus_in_HSE06+D3_in_GPa": 122, "Young's_modulus_in_HSE06+D3_in_GPa": 301}, "structure": {"cell": {"a": 3.985, "c": 9.833}, "sites": [["Gd", "2a", 0, 0, 0], ["Rh", "4d", 0, 0.5, 0.25], ["Si", "4e", 0, 0, 0.3772]], "relaxed_in": "HSE06+D3", "starting_structure": "a calculated one from the Materials Project"}, "notes_on_the_results": {"notes": ["The DFT code strained the relaxed crystal in HSE06+D3. Its largest moment is 7.14 μB. Its stresses are corrected for a coarse k-mesh by runs of r²SCAN+rVV10. r²SCAN+rVV10 has next to no gap there, so a second coarse mesh checks that correction.", "Elastic constants in GPa (atoms relaxed under strains of about 2%, x along a and y in the plane of a and b): C₁₁ = 329, C₁₂ = 136, C₁₃ = 107, C₃₃ = 320, C₄₄ = 123, C₆₆ = 166.", "A polycrystal, by Hill's mean: bulk modulus 186 GPa, shear modulus 122 GPa, Young's modulus 301 GPa, Poisson's ratio 0.23.", "With 147 k-points on the coarse mesh in place of 64, the bulk and shear moduli are 186 and 121 GPa, and single strains' stiffnesses move by up to 2%.", "Held at HSE06+D3's lattice and not its own, and with its atoms relaxed, r²SCAN+rVV10 gives a bulk modulus of 203 GPa and a shear modulus of 115 GPa."], "on_the_method": {"caveats": ["The DFT code strained the relaxed crystal in HSE06+D3. Its largest moment is 7.14 μB. Its stresses are corrected for a coarse k-mesh by runs of r²SCAN+rVV10.", "With 147 k-points on the coarse mesh in place of 64, the bulk and shear moduli are 186 and 121 GPa, and single strains' stiffnesses move by up to 2%."]}}, "run_times": {"this_calculation": ["r²SCAN+rVV10 relaxation in a fixed cell for the elastic constants, 5 runs (10 atoms, 1,350 k-points, spin-polarised): from 85 s (3 steps) to 7.9 min (5 steps) on 16 vCPUs, summing to 22 min.", "HSE06+D3 relaxation in a fixed cell for the elastic constants, 5 runs (10 atoms, 64 k-points, spin-polarised): from 3.1 min to 8.5 min (both of those: 4 steps) on 16 vCPUs, summing to 28 min.", "r²SCAN+rVV10 single point for the elastic constants, 7 runs (10 atoms, spin-polarised): from 10 s (64 k-points) to 13 s (147 k-points) on 4 vCPUs (AMD EPYC), summing to 80 s.", "r²SCAN+rVV10 single point for the elastic constants, 2 runs (10 atoms, 147 k-points, spin-polarised): 5 to 7 s each on 16 vCPUs.", "r²SCAN+rVV10 single point for the elastic constants, 5 runs (10 atoms, 1,350 k-points, spin-polarised): 41 s to 2.3 min each on 16 vCPUs, summing to 7.5 min.", "HSE06+D3 single point for the elastic constants, 4 runs (10 atoms, 147 k-points, spin-polarised): 2.5 to 3.9 min each on 16 vCPUs, summing to 12 min.", "Together these used 19 vCPU-hours."]}}